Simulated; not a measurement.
{"formula": "Nb2Mo", "space_group": "I4/mmm", "property": "orbital make-up of the electronic states", "method": {"name": "r²SCAN, with Löwdin's projections of the states", "program": "our DFT code", "known_error": "In our tests on 61 crystals, our DFT code and VASP agreed within 0.05 eV on a centre and 1 point on a share nine times in ten, but another choice of orbitals often changes a share by 10 to 60% of itself, and typically moves a centre by 0.1 eV, or by 0.3 for an early metal's d and 0.7 for a metal's p."}, "notes": ["Our DFT code projects the states on free atoms' orbitals, made orthogonal by Löwdin's method, and our own script averages over energy, so counts and shares are approximate.", "A shell's centre is the mean energy of the middle 80% of its filled states, over all its element's atoms, and its marks are the means around their 10% and 90% points. Its count includes its share of the bonds, so a formally empty shell has one too.", "Energies are from the Fermi level, and states are counted down to −17 eV. A shell may have gaps between its marks, so its centre is a mean and needn't be a level. Weight in a distant band can pull a mark far out, and the centre too.", "Densities of states are of both spins, and are converged to about 5%, except beside narrow peaks and in dips. Those at the Fermi level are averaged over about 0.1 eV, so beside a steep edge they take in its tail.", "The rest of the states lies in shells that aren't named, such as most elements' outer s, or in no orbital, as between the atoms. Most metals' empty p shells aren't projected on, so their neighbours' counts and shares take in part of that weight."], "structure": {"cell": {"a": 3.229, "c": 9.849}, "sites": [["Nb", "4e", 0, 0, 0.3396], ["Mo", "2a", 0, 0, 0]], "relaxed_in": "r²SCAN", "starting_structure": "a calculated one from the Alexandria database"}, "values": {"filled_shells": {"Nb 4d": {"electrons_per_atom": 4.2, "centre_eV": -1.88, "lower_mark_eV": -3.6, "upper_mark_eV": -0.4}, "Mo 4d": {"electrons_per_atom": 5.3, "centre_eV": -1.93, "lower_mark_eV": -3.6, "upper_mark_eV": -0.5}}, "states_at_the_fermi_level_per_eV_per_atom": 0.85, "mean_states_per_eV_per_atom_in_ranges_from_the_fermi_level": {"−1.5 to 0 eV": 1.31, "−0.3 to 0 eV": 1.12, "0 to 0.3 eV": 0.67, "0 to 1.5 eV": 0.51}, "shares_at_the_fermi_level_percent": {"Nb 4d": 56, "Mo 4d": 28, "the rest": 17}, "states_at_the_fermi_level_per_eV_per_atom_of_its_element": {"Nb 4d": 0.71, "Mo 4d": 0.71}}, "ground_state": {"method": "r²SCAN", "program": "our DFT code", "energy_above_hull_meV_per_atom": 0, "magnetic_order": "none"}, "notes_on_the_results": {"notes": ["Within 1.5 eV of the Fermi level the density of states, per eV and atom and averaged over about 0.1 eV, is highest (1.66) at −0.60 eV. It stays above half of that from −2.23 to +0.03 eV, which reaches beyond those 1.5 eV. Within 1.5 eV of the Fermi level it is lowest (0.39) at +0.70 eV."]}, "run_times": {"this_property": ["Our DFT code, r²SCAN single point with density of states (3 atoms, 12×12×12 k-mesh, 21×21×21 k-mesh for the density of states): 22 s on 4 vCPUs (AMD EPYC)."]}}